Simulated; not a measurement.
{"formula": "RhIr5Ga6", "space_group": "Cmmm", "property": "relaxed structure and formation energy", "method": {"name": "r²SCAN", "program": "our DFT code", "known_error": "On alloys and other crystals with few anions or none in our tests, it missed measured formation enthalpies by 0.05 eV per atom and volumes by 1.5% on average. Its competing phases and elements may have used any of our builds. Put on one zero, their energies agreed within 0.13 meV per atom in nine of ten, but about one magnetic run in fifty ended in another state."}, "notes": ["A learned potential took the relaxation's first steps, and DFT finished it. No distortion of lower symmetry was looked for, except any that an order of spins or orbitals brings, so the crystal may be unstable against one.", "The values with spin–orbit coupling rest on a further run, with no atom moved. All the others leave it out. In our tests on six compounds, our DFT code and VASP differed by 0.01 eV per atom on average in the coupling's effect on the formation energy.", "The hull is built from a list of measured and predicted phases of these elements, in the same method. Most of those were relaxed by a learned potential and then loosely by DFT, which in a few left the potential's cell as it was.", "In our tests the cohesive energies of 22 transition metals missed by 0.4 eV per atom on average, and a compound carries its elements' errors in proportion.", "The states at the Fermi level are averaged over about 0.1 eV.", "A label such as Ir1 counts that element's sites, in the structure's order.", "The formation energy is relative to fcc Rh, fcc Ir and α-Ga.", "Our list of phases has no other structure of this formula, so none was compared."], "structure": {"cell": {"a": 4.278, "b": 12.832, "c": 6.035}, "sites": [["Rh", "2a", 0, 0, 0], ["Ir", "2d", 0, 0, 0.5], ["Ir", "4i", 0, 0.3333, 0], ["Ir", "4j", 0, 0.3331, 0.5], ["Ga", "4l", 0, 0.5, 0.2479], ["Ga", "8n", 0, 0.1658, 0.2487]], "relaxed_in": "r²SCAN", "before_relaxation": {"source": "a calculated one from the Alexandria database", "space_group": "Cmmm", "cell": {"a": 4.33, "b": 12.981, "c": 6.092}, "sites": [["Rh", "2a", 0, 0, 0], ["Ir", "2d", 0, 0, 0.5], ["Ir", "4i", 0, 0.3332, 0], ["Ir", "4j", 0, 0.3331, 0.5], ["Ga", "4l", 0, 0.5, 0.2482], ["Ga", "8n", 0, 0.1659, 0.2489]]}}, "values": {"formation_energy_eV_per_atom": -0.482, "energy_above_hull_meV_per_atom": 7, "cohesive_energy_eV_per_atom": 5.32, "band_gap_eV": 0.0, "states_at_fermi_level_per_eV_per_atom": 0.32, "unenhanced_sommerfeld_coefficient_mJ_per_K2_per_mol_of_atoms": 0.75, "density_g_per_cm3": 14.86, "volume_Å3_per_atom": 13.81, "magnetic_order": "none", "formation_energy_with_spin_orbit_eV_per_atom": -0.458, "band_gap_with_spin_orbit_eV": 0.0, "states_at_fermi_level_with_spin_orbit_per_eV_per_atom": 0.31, "dimensions_of_bonding": 3, "is_polar": false, "nearest_neighbours_Å": {"Rh–Ga": 2.6, "Ir–Ga": 2.61}, "neighbours": {"Rh": "8 Ga (4 at 2.60 and 4 at 2.61 Å) and 6 Ir (2 at 3.02 and 4 at 3.03 Å)", "Ir1": "8 Ga (4 at 2.61 and 4 at 2.63 Å), 2 Rh at 3.02 Å and 4 Ir at 3.03 Å", "Ir2": "8 Ga (6 at 2.61 and 2 at 2.62 Å), 4 Ir at 3.02 Å and 2 Rh at 3.03 Å", "Ir3": "8 Ga (4 at 2.62 and 4 at 2.63 Å) and 6 Ir (4 at 3.02 and 2 at 3.03 Å)", "Ga1": "6 Ir (2 at 2.61 and 4 at 2.63 Å), 2 Rh at 2.61 Å and 6 Ga (1 at 2.99, 4 at 3.02 and 1 at 3.04 Å)", "Ga2": "1 Rh at 2.60 Å, 7 Ir (3 at 2.61, 3 at 2.62 and 1 at 2.63 Å) and 6 Ga at 3.00 to 3.04 Å"}, "lowest_mixture_of_other_formulas": [{"formula": "IrGa", "space_group": "C2/m", "share_of_atoms": 0.667, "formation_energy_eV_per_atom": -0.441, "structure_is_by_analogy": true}, {"formula": "RhIrGa2", "space_group": "Fm-3m", "share_of_atoms": 0.333, "formation_energy_eV_per_atom": -0.586, "structure_is_from": "the Materials Project"}], "energy_above_that_mixture_meV_per_atom": 7}, "notes_on_the_results": {"notes": ["The IrGa in the mixture lies 11 meV per atom below a measured form, which is in space group Pm-3m (COD 1523837).", "The relaxed crystal is itself among the listed phases, one from Alexandria.", "No lower state came from starting with parallel or opposed spins."]}, "run_times": {"relaxation_and_ground_state": ["The learned potential PET-MAD, first guess at the structure, which DFT may not use (12 atoms): 11 s on 4 vCPUs (Intel Xeon).", "Our DFT code, r²SCAN single point, 6 runs (12 atoms): from 10 s (192 k-points, light settings) to 27 s (540 k-points) on 4 vCPUs (AMD EPYC), summing to 1.9 min.", "Our DFT code, r²SCAN single point, 4 runs (24 atoms, 96 k-points, spin-polarised, light settings): 15 to 25 s each on 16 vCPUs (AMD EPYC), summing to 77 s.", "Our DFT code, r²SCAN relaxation, 2 runs (12 atoms, 4 steps): 12 s (216 k-points) and 21 s (540 k-points) on 16 vCPUs (AMD EPYC).", "Our DFT code, r²SCAN single point with band energies (12 atoms, 270 k-points, bands at 238 k-points): 17 s on 16 vCPUs (AMD EPYC).", "Our DFT code, r²SCAN single point with density of states (12 atoms, 144 k-points, 1,152-point k-mesh for the density of states): 13 s on 16 vCPUs (AMD EPYC).", "Our DFT code, r²SCAN+SOC single point with density of states (12 atoms, 144 k-points, 1,152-point k-mesh for the density of states): 57 s on 16 vCPUs (AMD EPYC).", "Together these used 61 vCPU-minutes."]}}